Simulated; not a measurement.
{"formula": "Ba3SrN2F2", "space_group": "Cm", "property": "electric field gradients and quadrupole couplings", "method": {"name": "r²SCAN", "program": "dft", "known_error": "In our tests on 74 crystals, 83 quadrupole couplings of various elements lay typically 10% from the measured ones, and within 25% four times in five, though small ones can be far off."}, "notes": ["The gradients are for atoms at rest. Vzz is the tensor's principal value of largest size. A coupling is the size of eQVzz/h, for the isotope's tabulated quadrupole moment Q (Stone, IAEA, INDC(NDS)-0833, 2021). A site's number counts its element's sites in the structure's order.", "The remaining notes are on the crystal's structure and ground state.", "The gap in r²SCAN is typically 20 to 30% too narrow, by our tests."], "caution": "Some of these results are doubtful; see the notes after them.", "values": {"sites": {"Ba1": {"Vzz_1e21_V_per_m2": 5.68, "asymmetry": 0.28, "isotope": "137Ba", "quadrupole_coupling_size_MHz": 32.4, "highest_NQR_line_MHz": 16.4}, "Ba2": {"Vzz_1e21_V_per_m2": 7.9, "asymmetry": 0.88, "isotope": "137Ba", "quadrupole_coupling_size_MHz": 45.1, "highest_NQR_line_MHz": 25.3}, "Ba3": {"Vzz_1e21_V_per_m2": 1.93, "asymmetry": 0.23, "isotope": "137Ba", "quadrupole_coupling_size_MHz": 11.0, "highest_NQR_line_MHz": 5.55}, "Sr": {"Vzz_1e21_V_per_m2": 3.76, "asymmetry": 0.31, "isotope": "87Sr", "quadrupole_coupling_size_MHz": 27.7, "highest_NQR_line_MHz": 4.59}, "N1": {"Vzz_1e21_V_per_m2": 0.52, "asymmetry": 0.84, "Vzz_axis": "at 77° to its shortest bond (to Ba)", "isotope": "14N", "quadrupole_coupling_size_MHz": 0.255, "highest_NQR_line_MHz": 0.245}, "N2": {"Vzz_1e21_V_per_m2": 0.93, "asymmetry": 0.37, "Vzz_axis": "at 34° to its shortest bond (to Sr)", "isotope": "14N", "quadrupole_coupling_size_MHz": 0.462, "highest_NQR_line_MHz": 0.389}, "F1": {"Vzz_1e21_V_per_m2": 0.9, "asymmetry": 0.88}, "F2": {"Vzz_1e21_V_per_m2": 0.72, "asymmetry": 0.29}}}, "structure": {"cell": {"a": 13.252, "b": 3.918, "c": 6.832, "beta": 99.78}, "sites": [["Ba", "2a", 0, 0, 0], ["Ba", "2a", 0.2276, 0, 0.7363], ["Ba", "2a", 0.4973, 0, 0.4917], ["Sr", "2a", 0.7211, 0, 0.2358], ["N", "2a", 0.1115, 0, 0.3585], ["N", "2a", 0.6103, 0, 0.8665], ["F", "2a", 0.3428, 0, 0.1334], ["F", "2a", 0.8486, 0, 0.5698]], "relaxed_in": "r²SCAN", "starting_structure": "a calculated one, made by putting other elements into a structure from the Materials Project or the Crystallography Open Database and relaxing it with the learned potential PET-OMat"}, "ground_state": {"method": "r²SCAN", "program": "dft", "energy_above_hull_meV_per_atom": 3, "magnetic_order": "none"}, "notes_on_the_results": {"notes": ["By Löwdin's projections, N1's p orbital along the axis of Vzz holds 1.40 electrons, and the two across it 1.39 each on average; N2's p orbital along the axis of Vzz holds 1.38 electrons, and the two across it 1.39 each on average. These counts move charge from anions to cations, so they compare only between sites with like neighbours, and to about 0.03 electron. In our tests an imbalance of under 0.2 electron followed the gradient poorly.", "Where the asymmetry is near 1, Vzz's sign and axis say little."]}, "run_times": {"this_property": ["r²SCAN single point with electric field gradients (8 atoms, 240 k-points): 24 s on 4 vCPUs (AMD EPYC).", "r²SCAN single point (8 atoms, 240 k-points): 26 s on 4 vCPUs (AMD EPYC).", "Together these used 3.3 vCPU-minutes."]}}